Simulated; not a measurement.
{"formula": "CaLa2NbO6", "space_group": "R-3", "property": "magnetic ordering temperature, exchange couplings and magnons", "method": {"name": "r²SCAN fit to collinear orders' energies, with a classical Monte Carlo", "program": "The DFT code and UppASD 6.0.2", "known_error": "On insulators in our tests, it came within a quarter of the measured ordering temperature for 8 of 17, and was mostly too high."}, "notes": ["These values belong to the calculated collinear order, which may well not be the real one, and another order would have others.", "The couplings are from the energies of collinear orders, with the relaxed crystal held. 12 runs were made, in cells of up to 40 atoms. The k-meshes have 36 to 81 points.", "The model leaves out anisotropy, which can hold a collinear order against a small gain.", "The Curie–Weiss temperature is much rougher than an ordering temperature, and can have the wrong sign where couplings compete.", "A coupling's neighbours are the number of such pairs that an atom of its first site has, on average.", "With the same couplings, quantum spins S would have mean-field and Curie–Weiss temperatures (S + 1)/S times as large as these classical ones.", "The remaining notes are on the crystal's structure and ground state.", "r²SCAN can choose the wrong magnetic order, or give one to a crystal that really has none."], "caution": "Some of these results are doubtful; see the notes after them.", "structure": {"cell": {"a": 6, "c": 13.705}, "sites": [["Ca", "3a", 0, 0, 0], ["La", "6c", 0, 0, 0.2645], ["Nb", "3b", 0, 0, 0.5], ["O", "18f", 0.0294, 0.408, 0.2497]], "relaxed_in": "r²SCAN", "starting_structure": "a calculated one from the Alexandria database"}, "values": {"curie_temperature_K": null, "mean_field_temperature_K": null, "curie_weiss_temperature_K": 4.6, "model_keeps_the_order": false, "magnon_bandwidth_meV": null, "mean_spins_with_what_they_induce_μB": {"Nb": 1.0}, "chief_couplings": [{"pair": "Nb–Nb", "distance_Å": 6.0, "neighbours": 6, "J_meV": 0.23}, {"pair": "Nb–Nb", "distance_Å": 8.3, "neighbours": 6, "J_meV": -0.03}]}, "ground_state": {"method": "r²SCAN", "program": "dft", "energy_above_hull_meV_per_atom": 74, "magnetic_order": "ferromagnetic", "kind_of_order_is_decided_in_this_method": false}, "notes_on_the_results": {"notes": ["They are fitted to E = −Σ J e·e over pairs of unit vectors, so a positive J favours parallel spins. There are 3 couplings, out to 8.3 Å, which take in those of longer bonds. Of the couplings, 1 is too small to tell from none, and taken as none. The fit misses the energies by 0.02 meV per spin, where those energies span 1.1 meV per spin. So large a misfit could hide weak couplings that matter, so the results are rough. One of the orders lies 0.15 meV per spin below the calculated order.", "All of one atom's couplings add up to: Nb +1.20 meV.", "Cooled in UppASD, the model ends in another collinear order, 0.16 meV per spin below this order. That gain is 21.3% of the cooled state's energy. In that state the Nb–Nb pairs at 8.30 Å that are parallel in this order have a mean cosine of −1.00.", "In a classical Monte Carlo (UppASD) the cooled state orders at 4.2 K, against 5.9 K in mean field. Since that state isn't the collinear order that was calculated, neither of its temperatures is given as a value.", "The remaining notes are on the crystal's structure and ground state.", "The magnetic order is undecided, since the lowest states are too close to rank with confidence.", "The gap depends on the order: in r²SCAN and on the same k-points, another state, with opposed spins and no net moment, has a gap that is 0.14 eV wider.", "Without a U, the gap in r²SCAN of a compound with moments on an open d shell can be several times too narrow."]}, "run_times": {"this_property": ["r²SCAN single point, 12 runs (spin-polarised): from 11 s (20 atoms, 81 k-points) to 40 s (40 atoms, 36 k-points) on 16 vCPUs (Intel Xeon), summing to 4.4 min.", "UppASD, classical Heisenberg Monte Carlo temperature scan with the model's ground state (1 spin and 6 couplings per cell, supercells of some thousands of spins): 30 s on 16 vCPUs (AMD EPYC).", "Together these used 78 vCPU-minutes."]}}